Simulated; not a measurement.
{"formula": "Y2O3", "space_group": "Ia-3", "property": "a dopant's or impurity's charge states, levels and formation energy", "of": {"defect": "Cd on Y's site", "site": ["Y", "8a", 0, 0, 0]}, "series": ["Guests on Y's site in Y2O3 (Ia-3)", "Cd on Y's site in different crystals"], "results": {"r²SCAN": {"method": {"name": "r²SCAN supercell at one k-point, searched from several starting structures in PBEsol, corrected for its size, and set against HSE06's band edges, with the energies of the states that are stable or nearly so from a larger supercell of 160 atoms", "program": "VASP 6.6.1 for the supercells and the alignment of the band edges, and our DFT code for the host's permittivities, gap in HSE06 and competing phases, with our own scripts for the search, the relaxations and the size correction", "known_error": "As it's run here, 23 levels of single acceptors were 0.20 eV from measured ones on average, or 48% of their mean depth, and mostly too deep. It gave no value for 1 more, which may be the harder ones. The tests of the method as it's run here weren't blind: the calculation, and our rules for which values count, were refined after results on those cases had been seen, though nothing was fitted to them. With earlier builds and no larger supercell, a blind test missed our pass mark on 15 acceptors, whose depths were 0.20 eV from measured ones on average (75% of the mean depth), and mostly too large. Formation energies were checked only for 8 interstitial 3d metals in Si, and were 0.43 eV (16%) from measured ones on average, and mostly too low.", "formation_energies": "They are VASP's, all lowered by 0.07 eV, which is our DFT code's difference from it on single points at a charge of −1, each with its own elements. That is because VASP's PAW files here are lighter."}, "values": {"host_band_gap_in_HSE06_eV": 5.65, "stable_charges": null, "transition_levels": [{"charges": "0/-1", "above_valence_band_eV": null, "below_conduction_band_eV": null}, {"charges": "-1/-3", "above_valence_band_eV": 5.38, "below_conduction_band_eV": 0.27}], "formation_energy_with_fermi_level_at_valence_band_top_eV": {"0": null, "-1": 3.01, "-2": 8.69, "-3": 13.78}, "formation_energy_with_fermi_level_in_mid_gap_eV": 0.18, "growth_for_these_energies": {"favours_the_defect": "most", "chemical_potentials_from_elements_at_0_K_eV": {"Cd": -1.42, "Y": -8.04}, "in_equilibrium_with": ["O₂ gas at 1000 K and 1 bar", "solid CdO from the Materials Project"]}}, "bader_charges": {"method": "Bader's partition of r²SCAN's density in our DFT code, on VASP's structures and spins, in units of e. They are usually much smaller than formal charges.", "by_the_cell's_charge": {"+1": {"guest": 1.4, "atom_that_it_replaces": 2.22, "nearest_neighbours": [{"element": "O", "count": 6, "mean_charge": -1.27, "in_the_perfect_crystal": -1.47}]}, "−1": {"guest": 1.28, "atom_that_it_replaces": 2.22, "nearest_neighbours": [{"element": "O", "count": 6, "mean_charge": -1.43, "in_the_perfect_crystal": -1.47}]}, "−3": {"guest": 0.11, "atom_that_it_replaces": 2.22, "nearest_neighbours": [{"element": "O", "count": 6, "mean_charge": -1.45, "in_the_perfect_crystal": -1.47}]}}}, "second_code": {"method": "Our DFT code repeated the stable states in r²SCAN as single points on VASP's structures and spins, with its own PAW files and its own energies of the elements. It then searched each for a lower electronic state, with the spin free and the atoms held. The structures, the band edges, any change in a larger supercell and any hydrogen-like estimate are taken from the first calculation, so those aren't checked.", "levels_above_valence_band": {"(−1/−3)": {"VASP_eV": 5.38, "dft_eV": 5.4, "difference_as_percent_of_the_gap": 0.3}}, "formation_energy_from_the_elements_in_mid_gap": {"VASP_eV": 6.87, "dft_eV": 6.8, "difference_as_percent": -1.0}, "search_by_charge": {"+1": "It found no state more than 0.05 eV lower.", "−1": "It found no state more than 0.05 eV lower.", "−3": "It found no state more than 0.05 eV lower."}}, "g0w0": {"method": "Our DFT code ran G₀W₀ from r²SCAN, without spin–orbit coupling, on the host's own cell, with a k-mesh of 2×2×2, and on the defect's closed shells, with the supercell's 80 sites and one k-point. A closed shell's quasiparticle gives the level with the atoms held, and our own code corrects that for the cell's size, taking its charge as a point. VASP's energy of the relaxation that follows is added where an electron leaves, and subtracted where one arrives. A level that takes several electrons at once is the mean of its steps. These levels weren't converged in the cell's size or checked against measurements, and a d or f level can depend strongly on the functional from which G₀W₀ starts.", "host's_gap_eV": 6.19, "levels": {"(−1/−3)": {"r²SCAN's_level_as_percent_of_HSE06's_gap": 95, "no_value_in_G₀W₀": "Some of the charge went to a band."}}}}, "HSE06": {"method": {"name": "HSE06 supercell at one k-point, with the atoms relaxed from where r²SCAN left them after a search in PBEsol, and also from where the other hybrid did, and corrected for its size, with r²SCAN's changes of energy in a larger supercell of 160 atoms", "program": "Our DFT code, after the semilocal runs in VASP 6.6.1, with our own scripts for the search, the relaxations and the size correction", "known_error": "As it's run here, 22 levels of single acceptors were 0.12 eV from measured ones on average, or 29% of their mean depth. It gave no value for 2 more, which may be the harder ones. The tests of the method as it's run here weren't blind: the calculation, and our rules for which values count, were refined after results on those cases had been seen, though nothing was fitted to them."}, "values": {"host_band_gap_eV": 5.65, "stable_charges": null, "transition_levels": [{"charges": "+1/-1", "above_valence_band_eV": null, "below_conduction_band_eV": null}, {"charges": "-1/-3", "above_valence_band_eV": 5.41, "below_conduction_band_eV": 0.24}]}}, "DD-RSH-CAM": {"method": {"name": "DD-RSH-CAM supercell at one k-point, with the atoms relaxed from where r²SCAN left them after a search in PBEsol, and also from where the other hybrid did, and corrected for its size, with r²SCAN's changes of energy in a larger supercell of 160 atoms", "program": "Our DFT code, after the semilocal runs in VASP 6.6.1, with our own scripts for the search, the relaxations and the size correction", "known_error": "As it's run here, 20 levels of single acceptors were 0.53 eV from measured ones on average, or 122% of their mean depth, and mostly too deep. We count that as a miss. It gave no value for 4 more, which may be the harder ones. The tests of the method as it's run here weren't blind: the calculation, and our rules for which values count, were refined after results on those cases had been seen, though nothing was fitted to them."}, "values": {"host_band_gap_eV": 7.08, "stable_charges": null, "transition_levels": [{"charges": "+1/-1", "above_valence_band_eV": null, "below_conduction_band_eV": null}, {"charges": "-1/-3", "above_valence_band_eV": 6.51, "below_conduction_band_eV": 0.57}]}}}, "agreement": "This defect has no settled list of stable charges in r²SCAN, HSE06 or DD-RSH-CAM, so the functionals aren't compared on those, or on whether it has donor or acceptor levels. The one level that can be compared is (−1/−3): r²SCAN, HSE06 and DD-RSH-CAM put it 95%, 96% and 92% of the way up their gaps, and differ by 4% of the gap. Levels that aren't settled in r²SCAN, HSE06 and DD-RSH-CAM are left out of this comparison, and may differ more. These results aren't independent: the hybrids start from r²SCAN's structures and spins, or from each other's, and try no other charge, and r²SCAN takes HSE06's band edges. At a charge of +1 the two hybrids ended in different structures. Each tried the other's only where its notes say so, and no value of r²SCAN's comes from either.", "formation_energy_from_the_elements_in_mid_gap": {"about": "The guest comes from its element at 0 K, and any atom that it replaces returns to its own, so no compound limits their chemical potentials. The Fermi level is in the middle of HSE06's gap, and each method has its own lowest charge there. The elements have r²SCAN's structures and magnetic orders in each method, but for weak moments and moves worth under 0.05 eV, and any change that r²SCAN found in a larger supercell is added in each. Unless it's noted otherwise, the r²SCAN and rev-vdW-DF2 values are VASP's, shifted by our DFT code's difference from it on single points in r²SCAN. The HSE06 value comes from the same code and supercells as its levels, with no dispersion forces. The rev-vdW-DF2 value comes from single points in VASP on r²SCAN's structures and spins, at each charge within 0.5 eV of the lowest in r²SCAN. HSE06's and rev-vdW-DF2's formation energies haven't been checked against measurements. HSE06's value rests on elemental Y, and a hybrid is poorly suited to a metal with partly filled d bands.", "r²SCAN": {"program": "VASP, shifted towards our DFT code", "charge": -1, "energy_eV": 6.8}, "HSE06": {"program": "our DFT code", "charge": -1, "energy_eV": 6.93, "by_charge_with_fermi_level_at_valence_band_top_eV": {"−1": 9.76, "−3": 20.57}}, "rev-vdW-DF2": {"program": "VASP, shifted towards our DFT code", "charge": -1, "energy_eV": 6.62}, "agreement": {"on_the_sign": "they agree", "spread_eV": 0.31, "spread_as_percent_of_the_mean_size": 5}}, "explaining_quantities": {"about": "These are for the first supercell, and the charges that came out stable, except those whose energy is only an estimate. Each functional relaxes from the last one's structure, and stops once it's predicted to gain under 8 meV more (16 in r²SCAN, after its first step), so distances may be a few hundredths of an Å off its own minimum, or still the last one's. One k-point can split bonds that should be equal, by as much as 6% for a soft centre in a narrow gap, and so a splitting of that size doesn't show a real distortion. A guest's move off its site may be false too. Orbitals are Kohn–Sham ones at the supercell's one k-point, which misses the band edges, and count from that functional's own valence-band top with no correction for the cell's charge, so they aren't transition levels. The nearest atoms needn't all be bonded.", "host_band_edges_on_r²SCAN's_structure_with_the_mean_potentials_aligned": {"r²SCAN": {"valence_band_top_eV": 0.0, "conduction_band_bottom_eV": 4.67}, "HSE06": {"valence_band_top_eV": -0.74, "conduction_band_bottom_eV": 4.92}}, "host_static_permittivity_in_r²SCAN_principal_values": [12.8, 12.8, 12.8], "r²SCAN": {"moments_and_shares": "within VASP's atomic spheres", "nearest_atoms_of_the_replaced_atom_Å": {"O": [2.28, 2.28, 2.28, 2.28, 2.28, 2.28]}, "by_charge": {"+1": {"is_settled": false, "nearest_atoms_Å": {"O": [2.27, 2.27, 2.27, 2.27, 2.28, 2.28]}, "guest_off_its_site_Å": 0.0, "largest_move_of_a_host_atom_Å": 0.03, "the_cell's_moment_μB": 2, "moment_on_the_guest_μB": 0.12, "highest_filled_orbital": {"eV": -0.04, "percent_on_the_guest": 0}, "lowest_empty_orbital": {"eV": 0.31, "percent_on_the_guest": 11}}, "-1": {"is_settled": false, "no_atom_moved_in_this_functional": true, "nearest_atoms_Å": {"O": [2.37, 2.37, 2.37, 2.38, 2.38, 2.39]}, "guest_off_its_site_Å": 0.01, "largest_move_of_a_host_atom_Å": 0.11, "the_cell's_moment_μB": 0, "highest_filled_orbital": {"eV": 0.21, "percent_on_the_guest": 8}, "lowest_empty_orbital": {"eV": 4.84, "percent_on_the_guest": 17}}, "-3": {"is_settled": false, "nearest_atoms_Å": {"O": [2.65, 2.68, 2.69, 2.9, 2.9, 2.92]}, "guest_off_its_site_Å": 0.8, "largest_move_of_a_host_atom_Å": 0.65, "the_cell's_moment_μB": 0, "highest_filled_orbital": {"eV": 2.98, "percent_on_the_guest": 39}, "lowest_empty_orbital": {"eV": 5.1, "percent_on_the_guest": 4}}}}, "HSE06": {"moments_and_shares": "Hirshfeld's and Voronoi's, in our DFT code", "nearest_atoms_of_the_replaced_atom_Å": {"O": [2.28, 2.28, 2.28, 2.28, 2.28, 2.28]}, "by_charge": {"+1": {"is_settled": false, "nearest_atoms_Å": {"O": [2.24, 2.24, 2.24, 2.24, 2.24, 2.24]}, "guest_off_its_site_Å": 0.0, "largest_move_of_a_host_atom_Å": 0.04, "the_cell's_moment_μB": 2, "moment_on_the_guest_μB": 0.14, "highest_filled_orbital": {"eV": 0.08, "percent_on_the_guest": 2}, "lowest_empty_orbital": {"eV": 1.22, "percent_on_the_guest": 10}}, "-1": {"is_settled": false, "nearest_atoms_Å": {"O": [2.36, 2.36, 2.36, 2.37, 2.37, 2.38]}, "guest_off_its_site_Å": 0.01, "largest_move_of_a_host_atom_Å": 0.09, "the_cell's_moment_μB": 0, "highest_filled_orbital": {"eV": 0.24, "percent_on_the_guest": 7}, "lowest_empty_orbital": {"eV": 5.87, "percent_on_the_guest": 9}}, "-3": {"is_settled": false, "nearest_atoms_Å": {"O": [2.65, 2.67, 2.68, 2.9, 2.91, 2.92]}, "guest_off_its_site_Å": 0.79, "largest_move_of_a_host_atom_Å": 0.64, "the_cell's_moment_μB": 0, "highest_filled_orbital": {"eV": 3.51, "percent_on_the_guest": 42}, "lowest_empty_orbital": {"eV": 6.1, "percent_on_the_guest": 5}}}}, "DD-RSH-CAM": {"moments_and_shares": "Hirshfeld's and Voronoi's, in our DFT code", "nearest_atoms_of_the_replaced_atom_Å": {"O": [2.28, 2.28, 2.28, 2.28, 2.28, 2.28]}, "by_charge": {"+1": {"is_settled": false, "nearest_atoms_Å": {"O": [2.21, 2.21, 2.24, 2.34, 2.69, 2.71]}, "guest_off_its_site_Å": 0.35, "largest_move_of_a_host_atom_Å": 0.22, "the_cell's_moment_μB": 2, "moment_on_the_guest_μB": 0.01, "highest_filled_orbital": {"eV": 0.08, "percent_on_the_guest": 6}, "lowest_empty_orbital": {"eV": 3.86, "percent_on_the_guest": 4}}, "-1": {"is_settled": false, "nearest_atoms_Å": {"O": [2.36, 2.36, 2.37, 2.37, 2.38, 2.38]}, "guest_off_its_site_Å": 0.01, "largest_move_of_a_host_atom_Å": 0.1, "the_cell's_moment_μB": 0, "highest_filled_orbital": {"eV": 0.25, "percent_on_the_guest": 5}, "lowest_empty_orbital": {"eV": 7.33, "percent_on_the_guest": 8}}, "-3": {"is_settled": false, "nearest_atoms_Å": {"O": [2.64, 2.67, 2.67, 2.91, 2.92, 2.93]}, "guest_off_its_site_Å": 0.76, "largest_move_of_a_host_atom_Å": 0.62, "the_cell's_moment_μB": 0, "highest_filled_orbital": {"eV": 4.08, "percent_on_the_guest": 44}, "lowest_empty_orbital": {"eV": 7.55, "percent_on_the_guest": 6}}}}}, "structure": {"host": {"relaxed_in": "r²SCAN", "relaxed_by": "our DFT code", "cell": {"a": 10.609}, "sites": [["Y", "8a", 0, 0, 0], ["Y", "24d", 0.2826, 0, 0.25], ["O", "48e", 0.0983, 0.1408, 0.6299]], "starting_structure": "a measured one from the Crystallography Open Database"}, "defect_in_r²SCAN": {"supercell_vectors_Å": [[0.0, 0.0, -10.609], [0.0, 10.609, 0.0], [10.609, 0.0, 0.0]], "the_16_nearest_atoms_from_the_guest_by_charge_Å": {"+1, not settled": [["O", 1.48, 1.38, -1.04], ["O", -1.38, 1.03, -1.48], ["O", 1.38, -1.04, 1.48], ["O", -1.48, -1.38, 1.03], ["O", 1.04, -1.48, -1.38], ["O", -1.04, 1.48, 1.38], ["Y", 0.0, -2.67, 2.31], ["Y", -0.01, 2.66, -2.31], ["Y", -2.31, -0.01, 2.66], ["Y", 2.66, -2.31, -0.01], ["Y", 2.31, 0.0, -2.67], ["Y", -2.67, 2.31, 0.0], ["Y", 3.01, 0.03, 2.66], ["Y", 2.66, 3.0, 0.03], ["Y", 0.03, 2.66, 3.0], ["Y", -3.01, -0.03, -2.66]], "-1, not settled": [["O", 1.41, -1.11, 1.54], ["O", 1.55, 1.41, -1.1], ["O", -1.11, 1.55, 1.41], ["O", -1.43, 1.09, -1.56], ["O", -1.56, -1.43, 1.09], ["O", 1.1, -1.57, -1.43], ["Y", 0.0, 2.62, -2.3], ["Y", -2.3, 0.0, 2.63], ["Y", -2.64, 2.28, -0.01], ["Y", -0.01, -2.64, 2.28], ["Y", 2.29, -0.02, -2.64], ["Y", 2.63, -2.3, 0.0], ["Y", 2.64, 2.98, -0.01], ["Y", 2.99, -0.01, 2.64], ["Y", -0.01, 2.64, 2.98], ["Y", -3.0, 0.0, -2.65]], "-3, not settled": [["O", 1.92, -1.41, -1.15], ["O", -1.43, -1.16, 1.95], ["O", -1.17, 1.95, -1.43], ["O", 1.89, -0.73, 2.07], ["O", 2.06, 1.91, -0.73], ["O", -0.74, 2.08, 1.91], ["Y", 0.44, -2.15, -2.5], ["Y", -2.15, -2.5, 0.44], ["Y", -2.51, 0.44, -2.15], ["Y", 2.77, 0.42, -2.15], ["Y", 0.41, -2.15, 2.78], ["Y", -2.16, 2.78, 0.41], ["O", -0.56, -3.4, -0.94], ["O", -0.94, -0.56, -3.4], ["O", -3.41, -0.94, -0.56], ["Y", 3.13, -1.87, 0.52]]}}}, "notes": {"on all the methods": ["Charges from +1 to −3 were calculated, in a supercell of 80 atoms whose images lie 10.6 Å apart. There, at one mean-value k-point, away from Γ, VASP relaxed 80 defect structures with PBEsol, and then, with r²SCAN, the best at each charge that the defect held. A relaxation stops, often at its first step in the second functional, once it is predicted to gain under 4 meV more in the first or 8 meV in the second (16 after its first step), and that gain is counted. One that runs out of steps may have up to 50 meV left. The size correction (after Kumagai and Oba) uses a static permittivity of 12.8. Of the structures in PBEsol, 20 began from random distortions on the reported site, at charges of +1, 0, −1, −2 and −3. Where PBEsol left other forms near the best there, the lowest few were relaxed in r²SCAN too. Next, two in PBEsol began from the best structure of a nearby charge. Last, at +1, eight in PBEsol began with two of the host's O atoms joined. That stage found no clearly lower state that is counted. Each of two sites of Y had its own search through the charges. The numbers here are for the site Y1, on which the defect costs least in PBEsol at a charge of −1.", "The levels on the other site are only for information, and are from r²SCAN's energies in the first supercell, counted from HSE06's valence-band top. On Y2 it costs 0.05 eV more in mid-gap, and has (+1/0) unsettled at 0.77 eV; (0/−1) at 1.22 eV; (−1/−3) at 5.50 eV.", "Only the nearest neighbours are listed, so longer bonds may be left out.", "An element's sites are numbered in the order in which the structure lists them.", "Every value leaves out spin–orbit coupling, which in r²SCAN hardly changes the host's gap.", "The host was relaxed with its symmetry kept. On a coarser k-mesh that both codes took, VASP's gap with the supercell's PAW files differs from our DFT code's in HSE06 by −0.007 eV (−0.1%), and in DD-RSH-CAM by −0.018 eV (−0.3%).", "DD-RSH-CAM's share of exact exchange comes from the electronic permittivity in r²SCAN, and wasn't made self-consistent. Fitted to the screening in the random-phase approximation on r²SCAN's bands, its inverse range is 1.37 Å⁻¹.", "The search can still miss a lower structure. In 91 settled defects of a random sample, twelve further random starting structures at each charge that they held lowered the least energy at some Fermi level by over 0.1 eV in 11, in r²SCAN's first supercell. The median of those falls was 0.4 eV (17% of the gap), and the largest 1.9 eV. Counting unstable charges too, 27 of 424 states fell by over 0.1 eV. This record's values include no such further random structures.", "To scale any error here, 0.1 eV is 1.8% of this crystal's gap in HSE06. The tests and other runs of ours that the methods' notes cite mostly used earlier builds of the programs."], "on r²SCAN": ["Aligned by the mean electrostatic potential, HSE06's valence-band top lies 0.74 eV below r²SCAN's, and its conduction-band bottom 0.24 eV above r²SCAN's, whose gap is 4.67 eV with the supercell's settings. Unless it is said below, a deep level stays put while those edges move, so its depth changes by that edge's shift.", "With r²SCAN, VASP also relaxed the states that are stable or nearly so in a larger supercell, of 160 atoms whose images lie 15.0 Å apart, and corrected them likewise. That changed their energies by +0.02 eV at +1, −0.01 eV at −1, −0.07 eV at −2 and −0.10 eV at −3. The results include those changes, while the structures are the first cell's. Any other charge takes the change of the nearest one that was repeated. Counting from the valence-band top, the first cell alone gave (+1/−1) unsettled at 1.01 eV; (−1/−3) at 5.43 eV.", "The level (0/−1) isn't settled: at a charge of 0, the search for a trapped hole found, as its lowest, one that has at most a quarter of its orbital on any one atom, and whose depth this method can't give. Such a carrier can still be a small polaron that one atom shares with its neighbours. By r²SCAN or r²SCAN+rVV10, with the self-interaction taken out, most that we examined had over two thirds of their orbital on seven atoms. The level (−1/−3) takes more than one electron at once (negative U), and there the charge −2 lies 0.30 eV higher.", "At a charge of −1, it has 6 O at 2.37 to 2.39 Å, where Y had 6 O at 2.28 Å. At a charge of +1, with two unpaired electrons and 77% of the atoms' spin on six O and one Cd, it has 6 O at 2.27 Å, where Y had 6 O at 2.28 Å. At a charge of −3, it has 6 O at 2.65 to 2.92 Å, where Y had 6 O at 2.28 Å, and lies 0.8 Å off the site.", "That near the conduction-band bottom, and at so high a charge, (−1/−3) may not lie in the gap at all, given the error of the correction for the cell's size.", "These further numbers aren't settled. A state at a charge of 0 isn't counted, since a carrier might trap itself more deeply. If it is counted, then by r²SCAN's own states, at +1, 0, −1, −2 and −3, (+1/0) lies 0.90 eV above the valence-band top, and (0/−1) lies 1.09 eV above the valence-band top. At a charge of 0 the search for a trapped hole found one that is bound by 1.12 eV, but only 22% of it lies on its leading atom. The distortion that traps the hole costs 0.74 eV, so that its light would peak at 3.80 eV.", "At a charge of +1, but for the move of the valence-band top to HSE06's, holes are bound hardly more deeply than in the perfect crystal, if at all, and may lie on the host. So that charge isn't counted. Whether a charge more positive than 0 is stable isn't known, since that turns on an energy that this method can't give.", "These numbers aren't settled, and are only for information. The charges that came out stable are +1, −1 and −3. With the Fermi level at the valence-band top, the formation energy came out at 1.02 eV at a charge of +1 and 2.82 eV or less at 0. A bound isn't a run's energy, but that of the next charge with a weakly bound carrier added. Counted from the valence-band top, the runs put the level (+1/−1) at 0.99 eV.", "O₂ is taken as no richer than at 1000 K and 1 bar, and all else is at 0 K. With the Fermi level less than 2.65 eV below the conduction-band bottom its energy is below zero, so it would form until it had pushed the Fermi level back.", "By this method, the last electron at a charge of −3 is bound hardly more deeply, if at all, than one that traps itself in the perfect crystal, which gains perhaps 0.41 eV with its self-interaction avoided. So it may belong or pass to the host, and that charge may not be stable. HSE06 often makes so wide a gap too narrow, by a few tenths of an eV or, in the widest, by over 2 eV, so levels may lie further from one edge or both than is given, and one just inside the true gap may be missed. The edges' error also passes into the formation energies of charged states, and of those with a shallow or localised carrier.", "The chemical potentials rest on energies at 0 K in r²SCAN, by our DFT code, of the elements, the host and any competing phases, each relaxed within its symmetry and searched for lower magnetic states in small cells. Those phases were picked from lists of known and predicted crystals by earlier calculations and learned potentials' estimates, so one may have been missed. Unmeasured cells that seem to be only the host with a little of the guest weren't counted.", "Between the charges +1 and −1 this Cd's Bader charge changes by only 0.12 e, so the carriers that make that difference probably lie mostly on the host's atoms."], "on HSE06": ["Our DFT code then relaxed the perfect cell and six of the defect's structures in HSE06, on the same lattice. The perfect cell's atoms hardly moved. The valence-band top and the gap of 5.65 eV are HSE06's by our DFT code for the crystal's own cell, whose atoms were relaxed likewise, but on a k-mesh and with its symmetry kept. That hardly changed the gap.", "The study in r²SCAN has these doubts. At a charge of +1, but for the move of the valence-band top to HSE06's, holes are bound hardly more deeply than in the perfect crystal, if at all, and may lie on the host. So that charge isn't counted. Whether a charge more positive than 0 is stable isn't known, since that turns on an energy that this method can't give. The hybrid started only from its structures and what those became in the other hybrid, so a level beside a charge of +1 isn't settled here either.", "At each structure's end our DFT code searched for a lower electronic state, with the net spin free. The atoms were held in that search, so it can miss a state that is lower only once they have moved. For the states that count it found none more than 0.03 eV lower.", "At a charge of +1 the defect was also relaxed from the structure and spin that it has in DD-RSH-CAM, which gave no clearly lower state that it holds tightly.", "With r²SCAN, VASP also relaxed the states that are stable or nearly so in a larger supercell, of 160 atoms whose images lie 15.0 Å apart, and corrected them likewise. That changed their energies by +0.02 eV at +1, −0.01 eV at −1, −0.07 eV at −2 and −0.10 eV at −3. HSE06 wasn't run in that cell, and its energies at those charges are given the same changes. Any other charge takes the change of the nearest one that was repeated.", "As the Fermi level rises through the gap, the defect's charge seems to go from +1 to −1, then −3. (+1/−1) isn't settled: at a charge of 0, the search for a trapped hole found, as its lowest, one that has at most a quarter of its orbital on any one atom, and whose depth this method can't give. Such a carrier can still be a small polaron that one atom shares with its neighbours. By r²SCAN or r²SCAN+rVV10, with the self-interaction taken out, most that we examined had over two thirds of their orbital on seven atoms. Whatever that state's energy, the charges +1 and −1 cross 0.67 eV above the valence-band top and 4.98 eV below the conduction-band bottom, so the acceptor level is at least that deep. The charge of +1 may not be stable at all, since the state at a charge of 0 may lie lower. (−1/−3) lies 5.41 eV above the valence-band top and 0.24 eV below the conduction-band bottom. It takes more than one electron at once (negative U), and there the charge −2 lies 0.31 eV higher.", "Counting from the valence-band top, the study from r²SCAN's energies, in the same gap, has (+1/−1) unsettled at 0.99 eV; (−1/−3) at 5.38 eV. Not all of that study's levels are settled.", "At a charge of −1, it has 6 O at 2.37 Å, where Y had 6 O at 2.28 Å. At a charge of +1, with two unpaired electrons and 91% of the atoms' spin on six O and one Cd, it has 6 O at 2.24 Å, where Y had 6 O at 2.28 Å. At a charge of −3, it has 6 O at 2.65 to 2.92 Å, where Y had 6 O at 2.28 Å, and lies 0.8 Å off the site.", "The defect's own relaxation in HSE06 gained 0.03 eV at +1, 0.00 eV at −1, 0.00 eV at −2 and 0.01 eV at −3.", "That near the conduction-band bottom, and at so high a charge, (−1/−3) may not lie in the gap at all, given the error of the correction for the cell's size.", "These further numbers aren't settled. A state at a charge of 0 isn't counted, since a carrier is held only weakly or loosely, and a distortion that wasn't calculated might trap it. If it is counted, then by HSE06's own states, at +1, 0, −1, −2 and −3, (+1/0) lies 0.59 eV above the valence-band top, and (0/−1) lies 0.75 eV above the valence-band top.", "In the study in r²SCAN, the last electron at a charge of −3 is bound hardly more deeply, if at all, than one that traps itself in the perfect crystal, which gains perhaps 0.41 eV with its self-interaction avoided. So it may belong or pass to the host, and that charge may not be stable. HSE06 often makes so wide a gap too narrow, by a few tenths of an eV or, in the widest, by over 2 eV, so levels may lie further from one edge or both than is given, and one just inside the true gap may be missed."], "on DD-RSH-CAM": ["Our DFT code then relaxed the perfect cell and six of the defect's structures in DD-RSH-CAM, on the same lattice. The perfect cell's atoms moved by up to 0.01 Å, which gained 0.03 eV, and the defect's structures were given the same moves beforehand. The valence-band top and the gap of 7.08 eV are DD-RSH-CAM's by our DFT code for the crystal's own cell, whose atoms were relaxed likewise, but on a k-mesh and with its symmetry kept. That hardly changed the gap. DD-RSH-CAM's share of exact exchange falls from 100% at short range to 27% at long range, which is the inverse of the crystal's electronic permittivity, and is half way between at 0.3 Å.", "The study in r²SCAN has these doubts. At a charge of +1, but for the move of the valence-band top to HSE06's, holes are bound hardly more deeply than in the perfect crystal, if at all, and may lie on the host. So that charge isn't counted. Whether a charge more positive than 0 is stable isn't known, since that turns on an energy that this method can't give. The hybrid started only from its structures and what those became in the other hybrid, so a level beside a charge of +1 isn't settled here either.", "At each structure's end our DFT code searched for a lower electronic state, with the net spin free. The atoms were held in that search, so it can miss a state that is lower only once they have moved. For the states that count it found none more than 0.03 eV lower.", "At a charge of +1 the defect was also relaxed from the structure and spin that it has in HSE06, which gave no clearly lower state that it holds tightly.", "With r²SCAN, VASP also relaxed the states that are stable or nearly so in a larger supercell, of 160 atoms whose images lie 15.0 Å apart, and corrected them likewise. That changed their energies by +0.02 eV at +1, −0.01 eV at −1, −0.07 eV at −2 and −0.10 eV at −3. DD-RSH-CAM wasn't run in that cell, and its energies at those charges are given the same changes. Any other charge takes the change of the nearest one that was repeated.", "As the Fermi level rises through the gap, the defect's charge seems to go from +1 to −1, then −3. (+1/−1) isn't settled: at a charge of 0, the search for a trapped hole found, as its lowest, one that has at most a quarter of its orbital on any one atom, and whose depth this method can't give. Such a carrier can still be a small polaron that one atom shares with its neighbours. By r²SCAN or r²SCAN+rVV10, with the self-interaction taken out, most that we examined had over two thirds of their orbital on seven atoms. Whatever that state's energy, the charges +1 and −1 cross 1.89 eV above the valence-band top and 5.19 eV below the conduction-band bottom, so the acceptor level is at least that deep. The charge of +1 may not be stable at all, since the state at a charge of 0 may lie lower. (−1/−3) lies 6.51 eV above the valence-band top and 0.57 eV below the conduction-band bottom. It takes more than one electron at once (negative U), and there the charge −2 lies 0.28 eV higher.", "Counting from the valence-band top, the study from r²SCAN's energies, in HSE06's gap of 5.7 eV, has (+1/−1) unsettled at 0.99 eV; (−1/−3) at 5.38 eV. That puts (−1/−3) 0.27 eV below HSE06's conduction-band bottom. Not all of that study's levels are settled.", "At a charge of −1, it has 6 O at 2.37 Å, where Y had 6 O at 2.28 Å. At a charge of +1, with two unpaired electrons and 85% of the atoms' spin on two O, it has 5 O at 2.21 to 2.69 Å, where Y had 6 O at 2.28 Å (of which 1 O is now 2.71 Å away), and lies 0.4 Å off the site. At a charge of −3, it has 6 O at 2.64 to 2.93 Å, where Y had 6 O at 2.28 Å, and lies 0.8 Å off the site.", "The defect's own relaxation in DD-RSH-CAM gained 0.84 eV at +1, 0.00 eV at −1, 0.01 eV at −2 and 0.03 eV at −3.", "These further numbers aren't settled. A state at a charge of 0 isn't counted, since a carrier is held only weakly or loosely, and a distortion that wasn't calculated might trap it. If it is counted, then by DD-RSH-CAM's own states, at +1, 0, −1, −2 and −3, (+1/0) lies 1.78 eV above the valence-band top, and (0/−1) lies 2.00 eV above the valence-band top.", "In the study in r²SCAN, the last electron at a charge of −3 is bound hardly more deeply, if at all, than one that traps itself in the perfect crystal, which gains perhaps 0.41 eV with its self-interaction avoided. So it may belong or pass to the host, and that charge may not be stable. In our tests on oxides of Zn, Cd or main-group metals, DD-RSH-CAM's gap was usually wider than the measured one, in nine of them by 0.7 eV on average. So this gap may be too wide, and levels may lie nearer one edge or both than is given.", "The search can miss holes that are trapped on separate anions, and the hybrid was given a further start for them only where its notes say so, on one choice of atoms. So a state with several holes may lie lower than any here, by some tenths of an eV or more, which would move or add levels on the valence band's side."]}, "run_times": ["HSE06 single point, with a search for lower states, in our DFT code (80 atoms): 388 s on 8 vCPUs (AMD EPYC).", "HSE06 relaxation, with a search for lower states, in our DFT code (80 atoms): 232 s on 8 vCPUs (AMD EPYC).", "HSE06 band edges of the host in our DFT code (40 atoms): 54 s on 16 vCPUs (AMD EPYC).", "HSE06 relaxation of the host's own cell in our DFT code (40 atoms): 318 s on 8 vCPUs (Intel Xeon).", "HSE06 band edges of the host in our DFT code (40 atoms): 151 s on 8 vCPUs (Intel Xeon).", "HSE06 relaxation, with a search for lower states, in our DFT code, 6 runs (80 atoms): 17 to 63 s each on one H200.", "DD-RSH-CAM single point, with a search for lower states, in our DFT code (80 atoms): 528 s on 8 vCPUs (AMD EPYC).", "DD-RSH-CAM relaxation, with a search for lower states, in our DFT code (80 atoms): 414 s on 8 vCPUs (AMD EPYC).", "DD-RSH-CAM band edges of the host in our DFT code (40 atoms): 93 s on 16 vCPUs (AMD EPYC).", "DD-RSH-CAM relaxation of the host's own cell in our DFT code (40 atoms): 278 s on 8 vCPUs (AMD EPYC).", "DD-RSH-CAM band edges of the host in our DFT code (40 atoms): 675 s on 8 vCPUs (Intel Xeon).", "DD-RSH-CAM relaxation, with a search for lower states, in our DFT code, 6 runs (80 atoms): 25 to 139 s each on one H200.", "HSE06 single point of a reference in our DFT code, 2 runs (2 atoms): 32 to 36 s each on 8 vCPUs (AMD EPYC).", "r²SCAN single point, with a search for lower states, in our DFT code, 4 runs (80 atoms): 51 to 476 s each on 8 vCPUs (AMD EPYC, Intel Xeon).", "r²SCAN single point of a reference in our DFT code, 2 runs (2 atoms): 3 to 11 s each on 8 vCPUs (AMD EPYC, Intel Xeon).", "G₀W₀ of the host in our DFT code (40 atoms): 73 s on 16 vCPUs (Intel Xeon).", "G₀W₀ of a doped supercell in our DFT code, 2 runs (80 atoms): 76 to 81 s each on 16 vCPUs (AMD EPYC)."]}